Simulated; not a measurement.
{"formula": "BaLa2Ru", "space_group": "R3m", "property": "Mössbauer parameters", "of": {"nucleus": "99Ru"}, "method": {"name": "r²SCAN", "program": "dft", "known_error": "These runs use the DFT code's usual PAW data, as the ground state did."}, "notes": ["The parameters are for atoms at rest. Velocities are for the γ ray of 89.4 keV. The coupling is eQVzz, for the excited level's tabulated quadrupole moment Q of +231 mb (Stone, IAEA, INDC(NDS)-0833, 2021).", "The hyperfine field rests on the calculated magnetic order, leaves out its orbital and dipolar parts, which can be as large, and isn't given as a value. In our tests on two oxides, with parallel spins, it was 0.9 and 2.9 times the measured one.", "The isomer shift is against Ru metal, from the density at the nucleus by a straight line that is fitted to the measured shifts of 11 sites. Four of those are complex ions, which we calculated in salts of our own choice. We haven't compared this nucleus's calculated couplings with measured ones.", "The gradients are those of the magnetic state, whose order, uneven filling of the orbitals or slight distortion can give a site a gradient or an asymmetry that the structure's symmetry forbids.", "The remaining notes are on the crystal's structure and ground state.", "r²SCAN can give a metal moments that are too large, or that the real one lacks, and can choose the wrong order."], "structure": {"cell": {"a": 4.278, "c": 29.659}, "sites": [["Ba", "3a", 0, 0, 0], ["La", "3a", 0, 0, 0.2174], ["La", "3a", 0, 0, 0.4543], ["Ru", "3a", 0, 0, 0.8356]], "relaxed_in": "r²SCAN", "starting_structure": "a calculated one from the Alexandria database"}, "values": {"sites": {"Ru": {"isomer_shift_mm_per_s": 0.34, "quadrupole_coupling_mm_per_s": -0.37, "Vzz_1e21_V_per_m2": -4.75, "asymmetry": 0, "Vzz_axis": "along c", "contact_hyperfine_field_T": null}}}, "ground_state": {"method": "r²SCAN", "program": "dft", "energy_above_hull_meV_per_atom": null, "magnetic_order": "ferromagnetic"}, "notes_on_the_results": {"notes": ["At Ru the calculation gives a contact hyperfine field of +4.4 T, counted as positive along the crystal's net spin moment.", "The remaining notes are on the crystal's structure and ground state.", "We don't give the energy above the hull, which is in doubt."]}, "run_times": {"this_property": ["r²SCAN single point with electric field gradients (4 atoms, 8,000 k-points, spin-polarised): 7.2 min on 16 vCPUs (Intel Xeon).", "r²SCAN single point with electric field gradients on a coarser k-mesh as a check (4 atoms, 3,200 k-points, spin-polarised): 8.1 min on 4 vCPUs (Intel Xeon).", "Together these used 2.5 vCPU-hours."]}}